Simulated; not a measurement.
{"formula": "V4Co5As5", "space_group": "I-4", "property": "lattice thermal conductivity", "of": {"temperature_K": 300}, "method": {"name": "the phonons' Boltzmann equation with three-phonon, four-phonon and isotope scattering, and wave-like tunnelling between branches, on forces from r²SCAN", "program": "The DFT code, phono3py 4.13 and FourPhonon 1.3, with our own scripts for the force constants", "known_error": "In our test of r²SCAN near 300 K on 44 crystals that are bonded in three dimensions, it lay typically 13% above single crystals' measured values and 50% above polycrystals', and one in ten was off by a factor of 2."}, "notes": ["The conductivity is a mean over directions, for the perfect lattice as it is at 0 K, whether or not that survives to this temperature.", "The force constants were fitted to the forces in 100 randomly displaced supercells, with Born charges found by perturbation theory with r²SCAN.", "The strongest bonds set the cubic forces' share, which says little of a loosely held atom.", "The carriers' medians are weighted by the heat that each mode carries, and that of the free path needn't be the product of the other two. These medians follow whichever modes still carry the heat, so more scattering can raise them.", "Branches are counted from the lowest at each wavevector.", "The phonons' mesh has 450 wavevectors, and a listed mode's share of the heat is that of all its equivalent wavevectors together. The modes nearest Γ also stand for the longer waves that the mesh misses, so their shares, and those of the lowest frequencies, depend on the mesh.", "Tunnelling between branches is in the conductivity, and is left out of the shares of the heat and of the medians.", "The grains' walls are taken to scatter every phonon. The values by axis within one grain include tunnelling.", "The crystal is taken as perfectly ordered, and any mixing of its elements on one kind of site, as in a solid solution, would usually lower the conductivity, and greatly if their masses differ widely.", "An element's sites are numbered in the order in which the structure lists them.", "Wavevectors q are in the reciprocal axes of the conventional cell."], "structure": {"cell": {"a": 8.567, "c": 5.46}, "sites": [["V", "8g", 0.0986, 0.201, 0.2541], ["Co", "2a", 0, 0, 0], ["Co", "8g", 0.1066, 0.7109, 0.4824], ["As", "2c", 0, 0.5, 0.25], ["As", "8g", 0.0922, 0.2115, 0.7551]], "relaxed_in": "r²SCAN", "starting_structure": "a calculated one from the Open Quantum Materials Database"}, "values": {"conductivity_W_per_m_K": 18, "conductivity_by_axis_W_per_m_K": {"a": 18, "b": 18, "c": 19}, "isotopically_pure_conductivity_W_per_m_K": 18, "conductivity_in_100_nm_grains_W_per_m_K": 9.3, "conductivity_by_axis_within_one_100_nm_grain_W_per_m_K": {"a": 8.9, "b": 8.9, "c": 10}, "frequency_below_which_heat_is_carried_in_100_nm_grains_cm-1": {"50%": 100, "90%": 216}, "percent_of_heat_by_the_lowest_three_branches_in_100_nm_grains": 66, "lattice_thermal_diffusivity_mm2_per_s": 7.0, "isochoric_heat_capacity_MJ_per_m3_K": 2.58, "heat_carriers": {"median_free_path_nm": 89, "median_speed_km_per_s": 3.4, "median_lifetime_ps": 22, "percent_of_heat_capacity_that_carries_half_the_heat": 1.1}, "frequency_below_which_heat_is_carried_cm-1": {"50%": 78, "90%": 164}, "percent_of_heat_by_frequency_cm-1": {"0 to 50": 27, "50 to 75": 21, "75 to 100": 20, "100 to 125": 14, "125 to 150": 6, "150 to 175": 3, "175 to 200": 2, "200 to 225": 2, "225 to 250": 1, "over 250": 4}, "percent_of_heat_by_branch": {"1": 24, "2": 28, "3": 28, "4": 3, "5": 3, "6": 2, "7 to 42": 13}, "modes_that_carry_the_most_heat": [{"branch": 3, "at": "q = (1/5, 0, 0)", "equivalent_wavevectors": 4, "frequency_cm-1": 48, "speed_km_per_s": 6.1, "lifetime_ps": 59, "percent_of_heat": 4.3}, {"branch": 3, "at": "q = (1/5, 0, 1/9)", "equivalent_wavevectors": 8, "frequency_cm-1": 66, "speed_km_per_s": 6.1, "lifetime_ps": 36, "percent_of_heat": 4.3}, {"branch": 2, "at": "q = (1/5, 0, 0)", "equivalent_wavevectors": 4, "frequency_cm-1": 28, "speed_km_per_s": 3.6, "lifetime_ps": 130, "percent_of_heat": 3.3}, {"branch": 2, "at": "q = (1/5, 0, 1/9)", "equivalent_wavevectors": 8, "frequency_cm-1": 37, "speed_km_per_s": 3.5, "lifetime_ps": 78, "percent_of_heat": 3.1}, {"branch": 3, "at": "q = (1/5, 1/5, 1/9)", "equivalent_wavevectors": 8, "frequency_cm-1": 81, "speed_km_per_s": 5.9, "lifetime_ps": 28, "percent_of_heat": 2.8}, {"branch": 1, "at": "q = (1/5, 0, 0)", "equivalent_wavevectors": 4, "frequency_cm-1": 27, "speed_km_per_s": 3.5, "lifetime_ps": 100, "percent_of_heat": 2.6}, {"branch": 3, "at": "q = (0, 0, 1/9)", "equivalent_wavevectors": 2, "frequency_cm-1": 42, "speed_km_per_s": 6.1, "lifetime_ps": 72, "percent_of_heat": 2.2}, {"branch": 3, "at": "q = (1/5, 1/5, 0)", "equivalent_wavevectors": 4, "frequency_cm-1": 68, "speed_km_per_s": 6.0, "lifetime_ps": 35, "percent_of_heat": 2.1}], "heat_capacity_weighted_anharmonic_linewidth_percent_of_frequency": 0.35, "cubic_forces_at_classical_thermal_displacements_percent_of_harmonic": 13, "four_phonon_percent_of_heat_carrying_phonons_scattering": 2, "tunnelling_percent_of_conductivity": 1}, "ground_state": {"method": "r²SCAN", "program": "dft", "energy_above_hull_meV_per_atom": 0, "magnetic_order": "none"}, "notes_on_the_results": {"notes": ["The conductivity would be 2% higher without four-phonon scattering, and unchanged in the relaxation-time approximation.", "Our own correction for the longest sound waves, which phono3py's mesh samples poorly, gives 14% of the conductivity.", "By the fitted force constants, the lowest optical mode at Γ is 141 cm⁻¹, with 72% of its kinetic energy on As (42% on As2 and 30% on As1) and 23% on Co (23% on Co2); and the lowest mode of the waves that double the cell, at q = (1/2, 1/2, 0), is 83 cm⁻¹, moving the atoms mostly perpendicular to c, with 45% of its kinetic energy on As (43% on As2), 33% on Co (20% on Co2 and 13% on Co1) and 22% on V. A mode can be low because its atoms are heavy, so these shares needn't show which atom is held most loosely.", "A separate calculation of its harmonic spectrum, by frozen waves, found no imaginary mode at its own wavevectors.", "The remaining notes are on the crystal's structure and ground state.", "At its size, the gap in r²SCAN is typically 20 to 40% too narrow, by our tests, and can be under half the real one."]}, "run_times": {"this_property": ["Drawing of randomly displaced supercells: 2 s on 4 vCPUs (AMD EPYC).", "r²SCAN single point, 94 runs: from 10 s (42 atoms, 12 k-points) to 2.4 min (70 atoms, 3×3×3 k-mesh) on 16 vCPUs, summing to 48 min.", "r²SCAN single point, 10 runs (42 atoms): from 29 s to 71 s (both of those: 2×2×2 k-mesh) on 4 vCPUs (Intel Xeon), summing to 8.3 min.", "r²SCAN DFPT permittivity and Born charges with their ground state (14 atoms, 108 k-points, further k-points of its own for the field's response): 58 s on 16 vCPUs (Intel Xeon).", "phono3py and FourPhonon, phonon Boltzmann transport with three-phonon scattering and randomly sampled four-phonon processes, after a fit of force constants to given forces (14 atoms, 450 three-phonon q-points): 3.7 min on 16 vCPUs (Intel Xeon).", "Together these used 15 vCPU-hours."]}}